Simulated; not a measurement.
{"material": "Fm-3m ThN(100) on Pnma CsPbBr₃(010)", "family": "metals on semiconductors and insulators", "design": {"substrate": "CsPbBr3", "film": "ThN", "fit": 1}, "method": "One abrupt interface between two stoichiometric slabs in vacuum, at 0 K, with the film strained to the substrate. Indices are on the axes of each space group's standard setting. Each crystal was relaxed beforehand in r²SCAN+rVV10 in VASP. The learned potential PET-MAD ranked its faces and endings, and with D3 chose the arrangement, and but for magnetic metals and some other magnets set the film's thinning and inner displacements and each slab's far face, which DFT holds as they are. r²SCAN+rVV10 in our DFT code (PAW, 480 eV, dipole correction) relaxed up to 6 Å on each side of the interface, and the same atoms of each slab alone, for up to three pairs of endings. The values are those of the pair with the highest work of separation less the cost of its two cuts, which is the potential's less what the bare slabs gain in DFT. Band edges are those of the unstrained bulk crystals in HSE06, plus any spin–orbit shift, lined up by the atoms' potentials in each slab's middle, and followed to the interface along any field there. The spin–orbit shifts of CsPbBr₃ are HSE06's own, on that build. They're how far the whole zone's edges move, against the mean potential, when the coupling is turned on.", "check_against_measurements": {"summary": "The barriers were compared with published measurements on 249 pairs, whatever face was measured and with a pair's two barriers related by its measured gap, and were 0.45 eV off for electrons and 0.53 for holes (root mean square), with the largest misses on wide gaps. Their differences between two substrates under one metal beat predicting none, though for electrons only narrowly without the gaps of over 5 eV, but those between two metals on one substrate didn't: they were 0.44 eV off against 0.38, though 70% of those measured at 0.2 eV or more had the right sign. The works were compared with those of 62 pairs, mostly from liquid drops on ceramics or glass and then raised by 28% (the median by which the solid metals' calculated surface energies exceed their liquids' measured surface tensions), and were 0.76 J/m² too high on average, most of all on nitrides, SiC and diamond, and their differences were worse than predicting none (1.04 against 0.54 J/m²). The dipole is unchecked. Where two metals' barriers were calculated to differ by 0.65 eV or more, the measured difference was typically a third of that, so a ranking of metals is the calculation's, and may not hold in real contacts. The 25 electron barriers that were calculated at 0.6 eV or less, with 1.5 eV or more for holes, were 0.5 eV too low on average. About a fifth of the library was added after this comparison: most of its magnets, ordered alloys and semimetals, every crystal of over 24 atoms, and those with Pr, Nd or a noble gas. Eleven electron barriers with those metals, seven of them Cr's, were then 0.77 eV off, or 0.43 without Cr on BN, which was 2.2 eV too low. Three more were stopped unfinished.", "properties": {"electron barrier": {"bar": "missed, with an error in a change of substrate of 0.63 eV, against a bar of 0.40 and 1.31 for predicting no change", "least_change_taken_as_resolved": "0.65 eV"}, "hole barrier": {"bar": "missed, with an error in a change of substrate of 0.80 eV, against a bar of 0.40 and 1.71 for predicting no change", "least_change_taken_as_resolved": "0.8 eV"}}, "failed": {"a barrier's change between two metals on one substrate": "an error of 0.44 eV, against a bar of 0.40 and 0.38 for predicting no change", "work of separation": "an error in a change of 1.04 J/m², against a bar of 0.45 and 0.54 for predicting no change"}}, "known_limit": "Against measurements of liquid metals on crystals with a gap, this method's works of separation did worse than predicting no change. They are those of ideal, clean faces, and can be many times the measured ones, above all on diamond, SiC and nitrides.", "warnings": ["Nothing tests how far the two crystals would react in time, or whether this interface could be grown. Other faces, endings or oxygen contents can give very different values."], "caution": "Some of these results are doubtful; see the notes after them.", "substrate": {"formula": "CsPbBr3", "space_group": "Pnma", "lattice_lengths_A": [8.429, 11.757, 7.938], "face": "(010)", "cells_in_the_ending": 1, "outer_planes_before_relaxing": "Br₂, Pb₂ at 0.4 Å, Br₂ at 0.8 Å", "on_the_relaxed_bare_face": "each element's outermost atom lies at a depth of 0.0 Å for Br, 0.2 Å for Pb and 3.1 Å for Cs", "hse06_gap_eV": 1.47, "r2scan_rvv10_gap_without_spin_orbit_coupling_eV": 2.33, "spin_orbit_coupling_included": true, "bare_ionisation_energy_eV": 5.86, "bare_electron_affinity_eV": 4.39}, "film": {"formula": "ThN", "space_group": "Fm-3m", "lattice_lengths_A": [5.16, 5.16, 5.16], "face": "(100)", "cells_in_the_ending": 1, "outer_planes_before_relaxing": "ThN, ThN at 2.6 Å", "on_the_relaxed_bare_face": "each element's outermost atom lies at a depth of 0.0 Å for N and 0.1 Å for Th", "note": "The lattice lengths are the unstrained crystal's, and the bare levels the strained film's.", "bare_work_function_eV": 2.34}, "fit": "5 cells of ThN(100) on 1 of CsPbBr₃(010), with [031] along [001], in 66.9 Å² and 90 atoms; the film is strained by +3.3% and −2.7% in the plane and +0.1% along its normal", "values": {"electron_barrier_eV": 0.64, "hole_barrier_eV": 0.83, "work_of_separation_J_per_m2": 1.34, "shortest_distance_across_A": 3.05, "interface_dipole_eV": -2.69}, "standard_errors": {}, "definitions": {"electron_barrier_eV": "The substrate's conduction edge less the Fermi level.", "hole_barrier_eV": "The Fermi level less the substrate's valence edge.", "work_of_separation_J_per_m2": "The energy to part the interface into two relaxed slabs, with the film still strained.", "shortest_distance_across_A": "The shortest distance between an atom of the substrate and one of the film.", "interface_dipole_eV": "How far joining raises the film's levels against the substrate's, from where a common vacuum level puts them."}, "search": ["the learned potential PET-MAD, with D3's dispersion, relaxed 32 placings of 2 pairs of endings, and has a work of separation of 1.09 J/m² for this one", "CsPbBr₃ ends, before relaxing and in one cell of its face, in Br₂, Pb₂ at 0.4 Å, Br₂ at 0.8 Å", "ThN ends, before relaxing and in one cell of its face, in ThN, ThN at 2.6 Å"], "other_endings": null, "bonding": "shortest distance across 3.05 Å (Th–Br, the film's atom first); contacts within 1.17 times their covalent radii and 0.7 Å of both atoms' shortest: Th–Br 12.0 per nm² at 3.05–3.58 Å, Th–Pb 6.0 per nm² at 3.65–3.70 Å", "structure": {"cell_A": [[7.938, 0.0, 0.0], [0.0, 8.429, 0.0], [0.0, 0.0, 48.0]], "symbols": "Cs Cs Br Br Br Br Pb Pb Br Br Cs Cs Br Br Br Br Pb Pb Br Br Cs Cs Br Br Br Br Pb Pb Br Br Cs Cs Br Br Br Br Pb Pb Br Br Th N Th N Th N Th N Th N Th N Th N Th N Th N Th N Th N Th N Th N Th N Th N Th N Th N Th N Th N Th N Th N Th N Th N Th N Th N", "substrate_atoms": 40, "positions_from_the_learned_potential_A": [[4.01, 7.87, 7.31], [7.91, 3.66, 7.31], [3.62, 4.26, 7.02], [0.33, 0.03, 7.02], [5.49, 1.66, 9.62], [6.42, 5.88, 9.63], [3.96, 4.21, 9.95], [0.01, 8.42, 9.94], [2.47, 6.78, 10.41], [1.5, 2.57, 10.41], [3.79, 0.58, 12.98], [0.18, 4.8, 12.98], [4.48, 4.18, 12.98], [7.43, 8.4, 12.98], [1.51, 2.56, 15.51], [2.46, 6.78, 15.51], [0.0, 0.0, 15.92], [3.97, 4.21, 15.92], [6.43, 5.87, 16.32], [5.48, 1.65, 16.32], [4.15, 7.85, 18.86], [7.76, 3.63, 18.86], [3.46, 4.25, 18.86], [0.51, 0.03, 18.86], [5.48, 1.65, 21.39], [6.43, 5.87, 21.39], [3.97, 4.21, 21.79], [0.0, 0.0, 21.79], [2.46, 6.78, 22.2], [1.51, 2.56, 22.2], [3.79, 0.59, 24.61], [0.07, 4.84, 24.48], [4.42, 4.18, 24.71], [7.52, 8.39, 24.75], [7.62, 4.87, 28.17], [1.25, 0.82, 28.16], [6.55, 2.08, 27.47], [2.5, 6.29, 27.72], [5.28, 7.78, 28.12], [3.89, 3.31, 28.25], [1.04, 5.45, 40.98], [0.25, 2.93, 40.91], [0.24, 2.92, 38.46], [1.04, 5.45, 38.61], [1.03, 5.46, 35.96], [0.24, 2.93, 35.96], [0.23, 2.91, 33.44], [1.05, 5.45, 33.35], [1.06, 5.42, 30.87], [0.31, 2.95, 31.06], [2.63, 2.08, 40.98], [1.83, 7.99, 40.91], [1.83, 7.98, 38.46], [2.63, 2.08, 38.61], [2.62, 2.08, 35.96], [1.83, 7.98, 35.96], [1.8, 7.98, 33.47], [2.63, 2.08, 33.3], [2.61, 2.02, 30.83], [1.85, 8.14, 31.12], [5.8, 3.76, 40.98], [5.01, 1.24, 40.91], [5.01, 1.24, 38.46], [5.8, 3.77, 38.61], [5.8, 3.77, 35.96], [5.0, 1.24, 35.96], [5.02, 1.24, 33.45], [5.82, 3.76, 33.26], [5.82, 3.72, 30.74], [5.02, 1.37, 31.07], [7.39, 0.39, 40.98], [6.6, 6.3, 40.91], [6.59, 6.29, 38.46], [7.39, 0.4, 38.61], [7.38, 0.4, 35.96], [6.59, 6.3, 35.96], [6.59, 6.29, 33.44], [7.37, 0.41, 33.24], [7.33, 0.36, 30.73], [6.62, 6.43, 31.06], [4.21, 7.13, 40.98], [3.42, 4.62, 40.91], [3.42, 4.61, 38.46], [4.21, 7.14, 38.61], [4.21, 7.14, 35.96], [3.42, 4.61, 35.96], [3.44, 4.59, 33.47], [4.19, 7.14, 33.35], [4.14, 7.05, 30.87], [3.51, 4.69, 31.14]], "relaxed_positions_A": [[4.01, 7.87, 7.31], [7.91, 3.66, 7.31], [3.62, 4.26, 7.02], [0.33, 0.03, 7.02], [5.49, 1.66, 9.62], [6.42, 5.88, 9.63], [3.96, 4.21, 9.95], [0.01, 8.42, 9.94], [2.47, 6.78, 10.41], [1.5, 2.57, 10.41], [3.79, 0.58, 12.98], [0.18, 4.8, 12.98], [4.48, 4.18, 12.98], [7.43, 8.4, 12.98], [1.51, 2.56, 15.51], [2.46, 6.78, 15.51], [0.0, 0.0, 15.92], [3.97, 4.21, 15.92], [6.43, 5.87, 16.32], [5.48, 1.65, 16.32], [4.15, 7.85, 18.86], [7.76, 3.63, 18.86], [3.46, 4.25, 18.86], [0.51, 0.03, 18.86], [5.48, 1.65, 21.39], [6.43, 5.87, 21.39], [3.97, 4.21, 21.79], [0.0, 0.0, 21.79], [2.46, 6.78, 22.2], [1.51, 2.56, 22.2], [3.84, 0.62, 24.53], [0.05, 4.82, 24.42], [4.38, 4.24, 24.72], [7.57, 8.36, 24.76], [7.74, 4.83, 28.13], [1.31, 0.73, 28.19], [6.57, 2.08, 27.54], [2.56, 6.34, 27.63], [5.25, 7.77, 28.06], [3.94, 3.4, 28.24], [1.03, 5.44, 41.08], [0.24, 2.93, 41.0], [0.24, 2.92, 38.56], [1.03, 5.45, 38.7], [1.03, 5.45, 36.06], [0.24, 2.92, 36.06], [0.22, 2.91, 33.49], [1.04, 5.46, 33.29], [1.06, 5.47, 30.84], [0.32, 2.91, 31.12], [2.62, 2.07, 41.08], [1.83, 7.98, 41.0], [1.83, 7.98, 38.56], [2.62, 2.08, 38.7], [2.62, 2.08, 36.06], [1.82, 7.98, 36.06], [1.81, 7.99, 33.51], [2.62, 2.08, 33.26], [2.62, 2.08, 30.79], [1.81, 7.99, 31.18], [5.8, 3.76, 41.08], [5.0, 1.24, 41.0], [5.0, 1.23, 38.56], [5.8, 3.76, 38.7], [5.79, 3.76, 36.06], [5.0, 1.24, 36.06], [5.01, 1.25, 33.49], [5.81, 3.76, 33.24], [5.82, 3.75, 30.76], [4.92, 1.23, 31.12], [7.39, 0.38, 41.08], [6.59, 6.3, 41.0], [6.59, 6.29, 38.56], [7.38, 0.39, 38.7], [7.38, 0.39, 36.06], [6.59, 6.29, 36.06], [6.58, 6.29, 33.49], [7.36, 0.41, 33.24], [7.35, 0.42, 30.75], [6.57, 6.29, 31.12], [4.21, 7.13, 41.08], [3.42, 4.61, 41.0], [3.41, 4.6, 38.56], [4.21, 7.14, 38.7], [4.2, 7.14, 36.06], [3.41, 4.61, 36.06], [3.42, 4.59, 33.51], [4.2, 7.13, 33.3], [4.17, 7.11, 30.83], [3.4, 4.59, 31.19]], "largest_force_eV_per_A": 0.071}, "notes_on_the_results": {"warnings": ["Alone, the slab of CsPbBr₃ carries a field, by which its bare levels were moved 0.14 eV.", "The joined cell has rearranged, moving an atom of Br in CsPbBr₃ by 3.0 Å, and another search could end elsewhere.", "The calculated cell of CsPbBr₃ differs in shape from its measured one by over 5%, so the fit and the strains may not be the real crystal's.", "The comparison with measurements had no search of the whole zone, and took every spin–orbit shift from r²SCAN, so it doesn't test how the edges of CsPbBr₃ are found here."], "why_null": "Values of other_endings that aren't known to be sound are left out."}, "run_times": ["structure search with the learned potential PET-MAD and D3 (90 atoms): 181 s on 16 vCPUs (AMD EPYC).", "r²SCAN+rVV10 potentials and edges of a bulk crystal in our DFT code (20 atoms): 8 s on 16 vCPUs (AMD EPYC).", "HSE06 band edges of a bulk crystal in our DFT code (20 atoms): 24 s on 60 vCPUs (AMD EPYC).", "r²SCAN+rVV10 relaxation of a slab in our DFT code, 3 runs (50 to 90 atoms): 1,154 to 3,812 s each on 16 vCPUs (Intel Xeon).", "r²SCAN+rVV10 single point of a slab in our DFT code, 3 runs (50 to 90 atoms): 222 to 965 s each on 16 vCPUs (Intel Xeon).", "r²SCAN+rVV10 relaxation of a slab in our DFT code, 2 runs (40 atoms): 30 to 32 s each on 16 vCPUs (Intel Xeon).", "r²SCAN+rVV10 single point of a slab in our DFT code, 2 runs (40 atoms): 29 to 59 s each on 16 vCPUs (AMD EPYC, Intel Xeon).", "HSE06 band edges of CsPbBr₃, at listed points and over the zone, in our DFT code (20 atoms): 19 s on 16 vCPUs (AMD EPYC).", "HSE06 band edges of CsPbBr₃ over the zone, without and with spin–orbit coupling, each started from r²SCAN, in our DFT code (20 atoms): 194 s on 16 vCPUs (Intel Xeon)."]}